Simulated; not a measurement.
{"formula": "AgCd(SO4)2", "space_group": "C2/m", "property": "magnetic ordering temperature, exchange couplings and magnons", "method": {"name": "r²SCAN fit to collinear orders' energies, with a classical Monte Carlo", "program": "The DFT code and UppASD 6.0.2", "known_error": "Our tests had too few crystals with such spins to give its error."}, "notes": ["These values belong to the calculated collinear order, which may well not be the real one, and another order would have others.", "The couplings are from the energies of collinear orders, with the relaxed crystal held. 10 runs were made, in cells of up to 24 atoms. The k-meshes have 64 to 72 points.", "The model leaves out anisotropy, which can hold a collinear order against a small gain.", "The Curie–Weiss temperature is much rougher than an ordering temperature, and can have the wrong sign where couplings compete.", "A coupling's neighbours are the number of such pairs that an atom of its first site has, on average.", "With the same couplings, quantum spins S would have mean-field and Curie–Weiss temperatures (S + 1)/S times as large as these classical ones.", "The remaining notes are on the crystal's structure and ground state.", "r²SCAN can choose the wrong magnetic order, or give one to a crystal that really has none."], "caution": "Some of these results are doubtful; see the notes after them.", "structure": {"cell": {"a": 8.212, "b": 5.423, "c": 7.183, "beta": 94.28}, "sites": [["Ag", "2a", 0, 0, 0], ["Cd", "2c", 0, 0, 0.5], ["S", "4i", 0.3536, 0, 0.2522], ["O", "4i", 0.2541, 0, 0.0714], ["O", "4i", 0.2576, 0, 0.4153], ["O", "8j", 0.0403, 0.2764, 0.7429]], "relaxed_in": "r²SCAN", "starting_structure": "a calculated one, made by putting other elements into a structure from the Materials Project or the Crystallography Open Database and relaxing it with the learned potential PET-OMat"}, "values": {"neel_temperature_K": null, "mean_field_temperature_K": null, "curie_weiss_temperature_K": -104, "model_keeps_the_order": false, "magnon_bandwidth_meV": null, "mean_spins_with_what_they_induce_μB": {"Ag": 1.0}, "chief_couplings": [{"pair": "Ag–Ag", "distance_Å": 4.92, "neighbours": 4, "spins": "half opposed", "J_meV": -3.94}, {"pair": "Ag–Ag", "distance_Å": 5.42, "neighbours": 2, "spins": "opposed", "J_meV": -5.51}, {"pair": "Ag–Ag", "distance_Å": 7.18, "neighbours": 2, "spins": "parallel", "J_meV": -0.19}, {"pair": "Ag–Ag", "distance_Å": 8.45, "neighbours": 4, "spins": "half opposed", "J_meV": 0.06}, {"pair": "Ag–Ag", "distance_Å": 9.0, "neighbours": 4, "spins": "opposed", "J_meV": 0.0}]}, "ground_state": {"method": "r²SCAN", "program": "dft", "energy_above_hull_meV_per_atom": 12, "magnetic_order": "antiferromagnetic"}, "notes_on_the_results": {"notes": ["They are fitted to E = −Σ J e·e over pairs of unit vectors, so a positive J favours parallel spins. There are 5 couplings, out to 9.0 Å, which take in those of longer bonds. The fit has no separate term for 2 bonds within that reach, the shortest at 8.21 Å, so their couplings are either missing or taken in by others. They have as many terms as there are energies, so nothing tests the fit. Divalent silver is like divalent copper, for which KCuF₃ came out over four times too warm, and it has hardly been tested here. One of the orders lies 0.38 meV per spin below the calculated order.", "All of one atom's couplings add up to: Ag +10.6 meV. In such a sum each counts as positive where it favours this order. In the model, parallel spins lie 19 meV per spin above this order, with the structure held.", "Cooled in UppASD, the model ends in a spiral or canted state, 1.8 meV per spin below this order. That gain is 25.7% of the cooled state's energy. In that state the Ag–Ag pairs at 4.92 Å that are parallel in this order have a mean cosine of −0.35, and the Ag–Ag pairs at 4.92 Å that are opposed in this order have a mean cosine of −0.35.", "In a classical Monte Carlo (UppASD) the cooled state orders at 22 K, against 54 K in mean field. Since that state isn't the collinear order that was calculated, neither of its temperatures is given as a value.", "The remaining notes are on the crystal's structure and ground state.", "Without a U, the gap in r²SCAN of a compound with moments on an open d shell can be several times too narrow."]}, "run_times": {"this_property": ["r²SCAN single point, 10 runs (24 atoms, spin-polarised): from 11 s (64 k-points) to 27 s (72 k-points) on 16 vCPUs (Intel Xeon), summing to 2.9 min.", "UppASD, classical Heisenberg Monte Carlo temperature scan with the model's ground state (2 spins and 16 couplings per cell, supercells of some thousands of spins): 26 s on 16 vCPUs (AMD EPYC).", "Together these used 53 vCPU-minutes."]}}